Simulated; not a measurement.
{"formula": "GaNbO4", "space_group": "C2/m", "property": "point defect", "of": {"defect": "Nb vacancy"}, "method": {"name": "HSE06 supercell at one k-point, with the atoms held where r²SCAN left them after a search in PBEsol, and corrected for its size", "program": "VASP 6.6.1, with our DFT code for the band gap and the permittivities, and pydefect 0.10.1 for the correction", "known_error": "This sort of defect wasn't checked systematically, but donors' levels deeper than 0.1 eV were 0.3 eV from measured ones on average, and anion vacancies' 0.5 eV."}, "notes": ["Charges from +3 to −5 were calculated, in a supercell of 72 atoms whose images lie 9.5 Å apart. There, at one mean-value k-point, away from Γ, VASP relaxed 86 defect structures with PBEsol, and then, with r²SCAN, the best at each charge that the defect held. A relaxation stops, often at its first step in the second functional, once it is predicted to gain under 4 meV more in the first or 8 meV in the second, and that gain is counted. One that runs out of steps may have up to 50 meV left. The size correction (after Kumagai and Oba) uses a static permittivity of 11.7 to 18.9 by axis.", "Each charge's spin was chosen at a k-point that splits degenerate levels, and in PBEsol unless another came close there, so a higher one may be the true one. Only the nearest neighbours are listed, so longer bonds may be left out.", "In such a compound of Nb, HSE06's gap may be too wide as well as too narrow, and the levels' depths err with it.", "The remaining notes are on the crystal's structure and ground state.", "In a wide-gap oxide of Ti, V, Nb, Ta, Mo or W, the gap in r²SCAN is typically 0 to 15% below the measured edge of absorption, by our tests."], "caution": "Some of these results are doubtful; see the notes after them.", "values": {"host_band_gap_eV": 5.12, "stable_charges": null, "transition_levels": [{"charges": "+3/0", "above_valence_band_eV": 1.24, "below_conduction_band_eV": 3.88}, {"charges": "0/-1", "above_valence_band_eV": 2.11, "below_conduction_band_eV": 3.01}, {"charges": "-1/-2", "above_valence_band_eV": 2.9, "below_conduction_band_eV": 2.22}, {"charges": "-2/-5", "above_valence_band_eV": null, "below_conduction_band_eV": null}]}, "structure": {"cell": {"a": 12.491, "b": 3.795, "c": 6.622, "beta": 107.9}, "sites": [["Ga", "4i", 0.1976, 0, 0.316], ["Nb", "4i", 0.1035, 0, 0.7323], ["O", "4i", 0.0543, 0, 0.3649], ["O", "4i", 0.1379, 0, 0.0162], ["O", "4i", 0.259, 0, 0.6454], ["O", "4i", 0.3621, 0, 0.2979]], "relaxed_in": "r²SCAN", "starting_structure": "a measured one from the Crystallography Open Database"}, "ground_state": {"method": "r²SCAN", "program": "our DFT code", "energy_above_hull_meV_per_atom": 0, "magnetic_order": "none"}, "notes_on_the_results": {"notes": ["VASP then ran HSE06 on nine of the defect's structures and on the perfect cell, with the atoms held. Those are the states that were stable in r²SCAN or might become so, and the hybrid hasn't tested any other charge. The valence-band top is the perfect cell's highest level, moved by r²SCAN's step from its k-point to the true top, and the gap of 5.1 eV is HSE06's by our DFT code.", "A hybrid can put a charge's structures and spins in another order than r²SCAN does, and tends to favour bonds between anions. So any other one that r²SCAN had relaxed was to be repeated too, if by r²SCAN's differences of energy it would come within 0.2 eV of being stable in HSE06, or within 0.8 eV where it has more such bonds than r²SCAN's choice. That added four runs, at a charge of +2, −1 and −3, but none of them changes the stable states.", "The level (+3/0) lies 1.24 eV above the valence-band top and 3.88 eV below the conduction-band bottom. It takes more than one electron at once (negative U), and there the charge +2 lies 0.46 eV higher and +1 lies 0.20 eV higher. (0/−1) lies 2.11 eV above the valence-band top and 3.01 eV below the conduction-band bottom. (−1/−2) lies 2.90 eV above the valence-band top and 2.22 eV below the conduction-band bottom.", "At a charge of −5, one O atom nearby moves 1.6 Å, and then has 1 Ga at 1.85 Å and 2 Nb at 2.25 Å, while one other O atom moves 1.0 Å away from the site. At a charge of −2, with one unpaired electron and 73% of the atoms' spin on one O, one O atom nearby moves 1.7 Å, into the empty site, and then has 1 O at 1.35 Å. At a charge of −1, with two unpaired electrons and 95% of the atoms' spin on two O, one O atom nearby moves 1.5 Å, and then has 1 O at 1.23 Å. At a charge of 0, with one unpaired electron and 93% of the atoms' spin on three O, one O atom nearby moves 2.0 Å, into the empty site, and then has 2 O at 1.35 to 1.37 Å. At a charge of +3, with two unpaired electrons and 88% of the atoms' spin on four O, one O atom nearby moves 1.9 Å, into the empty site, and then has 2 O at 1.34 to 1.40 Å, while one other O atom moves 1.3 Å, and 5 atoms have between them formed 3 O–O bonds of 1.34 to 1.40 Å.", "At a charge of −1, HSE06 leaves a force of 2.0 eV/Å, net of any in the perfect cell, on an atom, so that state might gain up to some tenths of an eV by relaxing.", "At a charge of −3 or above, the vacancy's holes can bond the anions around it in many ways. So further starting structures brought those anions together, or moved one towards the empty site. The most promising new structures, if any, were also relaxed in r²SCAN, and count where it finds them clearly lower. A still lower one isn't ruled out. At a charge of −5 the correction for the cell's size is 3.9 eV. It takes the charge as a point, and hasn't been tested here at so high a charge, so what rests on that state is less sure than usual.", "The study in r²SCAN has these doubts, which the hybrid hasn't tested. With the Fermi level at the conduction-band bottom, Ga on Nb's site and a distant vacancy of Ga together may cost less, so there this vacancy may turn into such a pair.", "Separate calculations, on this crystal or similar ones, suggest that, at a charge of −4 or −5, the vacancy may have a lower structure than this search found, in which an atom of another element has left its own site for the empty one. So the values that this is estimated to change most aren't given, and others may be off by some tenths of an eV. The other values and notes are for the structures that were found, which may persist behind a barrier that wasn't calculated.", "The remaining notes are on the crystal's structure and ground state.", "The crystal's relaxation began in space group C2 with 12 atoms in the primitive cell, and ended within 0.03 Å of the higher symmetry of space group C2/m."]}, "run_times": {"this_property": ["Our DFT code, r²SCAN single point (12 atoms, 72 k-points): 6 s on 4 vCPUs (AMD EPYC).", "Our DFT code, HSE06 single point with band energies (12 atoms, 36 k-points, bands at 6 k-points): 44 s on 16 vCPUs (AMD EPYC).", "Our DFT code, r²SCAN single point with band energies (12 atoms, 135 k-points, bands at 4 k-points): 9 s on 4 vCPUs (AMD EPYC).", "Our DFT code, r²SCAN DFPT Γ-point phonons, permittivity and Born charges with their ground state (12 atoms, 72 k-points, further k-points of its own for the field's response): 23 s on 16 vCPUs (AMD EPYC).", "pydefect, finite-size charge corrections, 109 runs: 2 to 4 s each on 4 vCPUs, summing to 4.4 min.", "Its runs, timed or not, include those on the perfect crystal, and the semilocal search for the defect's structures."]}}